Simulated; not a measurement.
{"formula": "Ca3Y", "space_group": "P-6m2", "property": "relaxed structure and formation energy", "method": {"name": "r²SCAN", "program": "dft", "known_error": "On alloys and other crystals with few anions or none in our tests, it missed measured formation enthalpies by 0.05 eV per atom and volumes by 1.5% on average. Its competing phases and elements may have used any of our builds. Put on one zero, their energies agreed within 0.13 meV per atom in nine of ten, but about one magnetic run in fifty ended in another state."}, "notes": ["A learned potential took the relaxation's first steps, and DFT finished it. No distortion of lower symmetry was looked for, except any that an order of spins or orbitals brings, so the crystal may be unstable against one.", "The hull is built from a list of measured and predicted phases of these elements, in the same method. Most of those were relaxed by a learned potential and then loosely by DFT, which in a few left the potential's cell as it was.", "In our tests the cohesive energies of 22 transition metals missed by 0.4 eV per atom on average, and a compound carries its elements' errors in proportion.", "The states at the Fermi level are averaged over about 0.1 eV.", "A label such as Ca1 counts that element's sites, in the structure's order.", "The formation energy is relative to fcc Ca and hcp Y (ferromagnetic in r²SCAN, unlike the real metal; the moments lower that metal by about 40 meV per Y atom).", "r²SCAN can give a metal moments that are too large, or that the real one lacks, and can choose the wrong order."], "structure": {"cell": {"a": 3.803, "c": 12.733}, "sites": [["Ca", "1a", 0, 0, 0], ["Ca", "2h", "1/3", "2/3", 0.2587], ["Y", "1b", 0, 0, 0.5]], "relaxed_in": "r²SCAN", "before_relaxation": {"source": "a calculated one from the Alexandria database", "space_group": "P-6m2", "cell": {"a": 3.777, "c": 12.604}, "sites": [["Ca", "1a", 0, 0, 0], ["Ca", "2h", "1/3", "2/3", 0.261], ["Y", "1b", 0, 0, 0.5]]}}, "values": {"formation_energy_eV_per_atom": 0.053, "energy_above_hull_meV_per_atom": 53, "cohesive_energy_eV_per_atom": 2.54, "band_gap_eV": 0.0, "states_at_fermi_level_per_eV_per_atom": 0.52, "unenhanced_sommerfeld_coefficient_mJ_per_K2_per_mol_of_atoms": 1.22, "density_g_per_cm3": 2.18, "volume_Å3_per_atom": 39.88, "magnetic_order": "antiferromagnetic", "kind_of_order_is_decided_in_this_method": true, "net_moment_μB_per_formula_unit": 0.0, "dimensions_of_bonding": 3, "is_polar": false, "nearest_neighbours_Å": {"Ca–Y": 3.78, "Ca–Ca": 3.8}, "neighbours": {"Ca1": "12 Ca (6 at 3.80 and 6 at 3.96 Å) [anticuboctahedron]", "Ca2": "3 Y at 3.78 Å and 9 Ca (6 at 3.80 and 3 at 3.96 Å) [anticuboctahedron]", "Y": "6 Ca at 3.78 Å and 6 Y at 3.80 Å [anticuboctahedron]"}, "lowest_mixture_of_other_formulas": [{"formula": "Ca", "share_of_atoms": 0.75}, {"formula": "Y", "share_of_atoms": 0.25}], "energy_above_that_mixture_meV_per_atom": 53}, "notes_on_the_results": {"notes": ["Another structure of this formula, one from Alexandria in space group P4/nmm, lies 16 meV per atom below the crystal. That structure has a formation energy of 0.036 eV per atom and 40.4 Å³ per atom, and is listed with 8 atoms in its primitive cell. On its own mesh of k-points, that structure's gap is zero in r²SCAN."]}, "run_times": {"relaxation_and_ground_state": ["The learned potential PET-MAD, first guess at the structure, which DFT may not use (4 atoms): 11 s on 4 vCPUs (Intel Xeon).", "r²SCAN single point, 9 runs: from 6 s (4 atoms, 243 k-points, light settings) to 82 s (4 atoms, 576 k-points, spin-polarised, light settings) on 4 vCPUs (Intel Xeon), summing to 5.8 min.", "r²SCAN single point, 2 runs (spin-polarised, light settings): 21 s (8 atoms, 200 k-points) and 23 s (16 atoms, 144 k-points) on 16 vCPUs.", "r²SCAN relaxation (4 atoms, 300 k-points, spin-polarised, 4 steps): 1.9 min on 4 vCPUs (Intel Xeon).", "r²SCAN relaxation, 3 runs (spin-polarised): from 31 s (8 atoms, 200 k-points, 6 steps) to 65 s (4 atoms, 1,800 k-points, 4 steps) on 16 vCPUs (Intel Xeon), summing to 2.6 min.", "r²SCAN single point with band energies (8 atoms, 900 k-points, bands at 90 k-points, spin-polarised): 33 s on 16 vCPUs (AMD EPYC).", "Together these used 95 vCPU-minutes."]}}